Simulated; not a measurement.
{"formula": "Mg2Zr4Ti", "space_group": "Cmmm", "property": "electric field gradients and quadrupole couplings", "method": {"name": "r²SCAN", "program": "dft", "known_error": "In our tests on 74 crystals, none a known magnet or with a U, 83 quadrupole couplings lay typically 10% from the measured ones, but small ones can be far off, and in four salts with nearly degenerate d orbitals Fe's Mössbauer splittings were mostly 1.6 to 3 times too large."}, "notes": ["The gradients are for atoms at rest. Vzz is the tensor's principal value of largest size. A coupling is the size of eQVzz/h, for the isotope's tabulated quadrupole moment Q (Stone, IAEA, INDC(NDS)-0833, 2021). A site's number counts its element's sites in the structure's order.", "The gradients are those of the magnetic state, whose order, uneven filling of the orbitals or slight distortion can give a site a gradient or an asymmetry that the structure's symmetry forbids. Where it makes a site's atoms differ, the largest is given. An NQR line leaves out the hyperfine field of that order, which would split it."], "caution": "Some of these results are doubtful; see the notes after them.", "values": {"sites": {"Mg": {"Vzz_1e21_V_per_m2": -0.88, "asymmetry": 0.92, "isotope": "25Mg", "quadrupole_coupling_size_MHz": 4.24, "highest_NQR_line_MHz": 1.14}, "Zr1": {"Vzz_1e21_V_per_m2": -3.99, "asymmetry": 0.25, "isotope": "91Zr", "quadrupole_coupling_size_MHz": 17.0, "highest_NQR_line_MHz": 5.04}, "Zr2": {"Vzz_1e21_V_per_m2": 1.24, "asymmetry": 0.26, "isotope": "91Zr", "quadrupole_coupling_size_MHz": 5.29, "highest_NQR_line_MHz": 1.57}, "Ti": {"Vzz_1e21_V_per_m2": 0.57, "asymmetry": 0.15, "Vzz_axis": "along b", "isotope": "49Ti", "quadrupole_coupling_size_MHz": 3.4, "highest_NQR_line_MHz": 0.727}}}, "structure": {"cell": {"a": 3.12, "b": 33.15, "c": 3.1}, "sites": [["Mg", "4i", 0, 0.2081, 0], ["Zr", "4i", 0, 0.0643, 0], ["Zr", "4j", 0, 0.3667, 0.5], ["Ti", "2c", 0.5, 0, 0.5]], "relaxed_in": "r²SCAN", "starting_structure": "a calculated one from the Alexandria database"}, "ground_state": {"method": "r²SCAN", "program": "dft", "energy_above_hull_meV_per_atom": 95, "magnetic_order": "antiferromagnetic"}, "notes_on_the_results": {"notes": ["At Mg, Zr1 and Zr2, a coarser mesh of k-points may change the gradient by up to a quarter, or by 0.04 × 10²¹ V/m² where it is small.", "Where the asymmetry is near 1, Vzz's sign and axis say little.", "The remaining notes are on the crystal's structure and ground state.", "DFT often gives a metal weak moments that the real one lacks, so this one's may not be real."]}, "run_times": {"this_property": ["r²SCAN single point with electric field gradients, 6 runs (14 atoms, spin-polarised): from 46 s (288 k-points) to 2.5 min (576 k-points) on 16 vCPUs (AMD EPYC), summing to 9.4 min."]}}